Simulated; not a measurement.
{"formula": "BaWO4", "space_group": "I4_1/a", "property": "lattice thermal conductivity", "of": {"temperature_K": 300}, "method": {"name": "the phonons' Boltzmann equation with three-phonon, four-phonon and isotope scattering, and wave-like tunnelling between branches, on forces from r²SCAN", "program": "The DFT code, phono3py 4.13 and FourPhonon 1.3, with our own scripts for the force constants", "known_error": "In our test of r²SCAN near 300 K on 44 crystals that are bonded in three dimensions, it lay typically 13% above single crystals' measured values and 50% above polycrystals', and one in ten was off by a factor of 2."}, "notes": ["The crystal is taken as perfectly ordered, and any mixing of its elements on one kind of site, as in a solid solution, would usually lower the conductivity, and greatly if their masses differ widely.", "The conductivity is a mean over directions, for the perfect lattice as it is at 0 K, whether or not that survives to this temperature.", "The force constants were fitted to the forces in 118 randomly displaced supercells, with Born charges found by perturbation theory with r²SCAN.", "The strongest bonds set the cubic forces' share, which says little of a loosely held atom.", "The carriers' medians are weighted by the heat that each mode carries, and that of the free path needn't be the product of the other two. These medians follow whichever modes still carry the heat, so more scattering can raise them.", "Branches are counted from the lowest at each wavevector.", "The phonons' mesh has 810 wavevectors, and a listed mode's share of the heat is that of all its equivalent wavevectors together. The modes nearest Γ also stand for the longer waves that the mesh misses, so their shares, and those of the lowest frequencies, depend on the mesh.", "Tunnelling between branches is in the conductivity, and is left out of the shares of the heat and of the medians. Tunnelling isn't calculated again for any figure in grains, with one isotope or without four-phonon scattering.", "The grains' walls are taken to scatter every phonon.", "Wavevectors q are in the reciprocal axes of the conventional cell.", "The values leave out spin–orbit coupling.", "The remaining notes are on the crystal's structure and ground state.", "In a wide-gap oxide of Ti, V, Nb, Ta, Mo or W, the gap in r²SCAN is typically 0 to 15% below the measured edge of absorption, by our tests."], "values": {"conductivity_W_per_m_K": 2.5, "conductivity_by_axis_W_per_m_K": {"a": 2.7, "b": 2.7, "c": 2.3}, "isotopically_pure_conductivity_W_per_m_K": 2.5, "conductivity_in_100_nm_grains_W_per_m_K": 1.9, "lattice_thermal_diffusivity_mm2_per_s": 1.3, "isochoric_heat_capacity_MJ_per_m3_K": 1.91, "heat_carriers": {"median_free_path_nm": 20, "median_speed_km_per_s": 1.9, "median_lifetime_ps": 9.2, "percent_of_heat_capacity_that_carries_half_the_heat": 1.4}, "frequency_below_which_heat_is_carried_cm-1": {"50%": 43, "90%": 146}, "percent_of_heat_by_frequency_cm-1": {"0 to 50": 59, "50 to 100": 27, "100 to 150": 5, "150 to 200": 3, "200 to 250": 0, "250 to 300": 1, "300 to 350": 2, "over 350": 4}, "percent_of_heat_by_branch": {"1": 26, "2": 23, "3": 25, "4": 5, "5": 2, "6": 2, "7 to 36": 17}, "modes_that_carry_the_most_heat": [{"branch": 3, "at": "q = (1/9, 0, 0)", "equivalent_wavevectors": 4, "frequency_cm-1": 26, "speed_km_per_s": 4.0, "lifetime_ps": 35, "percent_of_heat": 4.9}, {"branch": 3, "at": "q = (1/9, 0, 1/5)", "equivalent_wavevectors": 8, "frequency_cm-1": 33, "speed_km_per_s": 3.8, "lifetime_ps": 17, "percent_of_heat": 3.5}, {"branch": 2, "at": "q = (1/9, 0, 0)", "equivalent_wavevectors": 4, "frequency_cm-1": 15, "speed_km_per_s": 2.9, "lifetime_ps": 34, "percent_of_heat": 2.6}, {"branch": 1, "at": "q = (1/9, 1/9, 0)", "equivalent_wavevectors": 4, "frequency_cm-1": 16, "speed_km_per_s": 2.4, "lifetime_ps": 57, "percent_of_heat": 2.4}, {"branch": 3, "at": "q = (0, 0, 1/5)", "equivalent_wavevectors": 2, "frequency_cm-1": 19, "speed_km_per_s": 3.6, "lifetime_ps": 55, "percent_of_heat": 2.2}, {"branch": 2, "at": "q = (1/9, 0, 1/5)", "equivalent_wavevectors": 8, "frequency_cm-1": 19, "speed_km_per_s": 2.5, "lifetime_ps": 24, "percent_of_heat": 2.0}, {"branch": 1, "at": "q = (1/9, 0, 1/5)", "equivalent_wavevectors": 8, "frequency_cm-1": 15, "speed_km_per_s": 1.8, "lifetime_ps": 43, "percent_of_heat": 2.0}, {"branch": 3, "at": "q = (1/9, 1/9, 1/5)", "equivalent_wavevectors": 8, "frequency_cm-1": 42, "speed_km_per_s": 3.7, "lifetime_ps": 11, "percent_of_heat": 1.9}], "heat_capacity_weighted_anharmonic_linewidth_percent_of_frequency": 2.4, "cubic_forces_at_classical_thermal_displacements_percent_of_harmonic": 15, "four_phonon_percent_of_heat_carrying_phonons_scattering": 10, "tunnelling_percent_of_conductivity": 8}, "measured": ["The measured thermal conductivity of the lattice is 2.26 W/(m K), along c, at 323 K, by the laser flash method, on a single crystal (Ge et al., Journal of Applied Physics, 2005).", "The measured thermal conductivity of the lattice is 2.32 W/(m K), in the basal plane, at 323 K, by the laser flash method, on a single crystal (Ge et al., Journal of Applied Physics, 2005).", "Defects scatter too, so a real sample's value tends to lie below a perfect crystal's.", "Measured: thermal conductivity 3 W/(m K) (tetragonal).", "Measured: thermal conductivity 3 W/(m K) (single crystal, 298 K).", "Measured: thermal conductivity 2.256 W/(m K) (single crystal, along c, 323.15 K, laser flash diffusivity with measured specific heat and density)."], "structure": {"origin_choice": 2, "cell": {"a": 5.644, "c": 12.683}, "sites": [["Ba", "4a", 0, 0.25, 0.125], ["W", "4b", 0, 0.25, 0.625], ["O", "16f", 0.125, 0.0197, 0.7036]], "relaxed_in": "r²SCAN", "starting_structure": "a calculated one from the Materials Project"}, "ground_state": {"method": "r²SCAN", "program": "dft", "energy_above_hull_meV_per_atom": 0, "magnetic_order": "none"}, "notes_on_the_results": {"notes": ["The conductivity would be 14% higher without four-phonon scattering, and unchanged in the relaxation-time approximation.", "Our own correction for the longest sound waves, which phono3py's mesh samples poorly, gives 11% of the conductivity.", "A separate calculation of its harmonic spectrum, by frozen waves, found no imaginary mode at its own wavevectors.", "The remaining notes are on the crystal's structure and ground state.", "The crystal's relaxation began in space group C2/c with 12 atoms in the primitive cell, and ended within 0.03 Å of the higher symmetry of space group I4_1/a."]}, "run_times": {"this_property": ["Drawing of randomly displaced supercells: 2 s on 4 vCPUs (AMD EPYC).", "r²SCAN single point, 56 runs: from 8 s (48 atoms, 2×2×2 k-mesh) to 38 s (60 atoms, 6 k-points) on 16 vCPUs, summing to 16 min.", "r²SCAN single point, 66 runs: from 11 s (36 atoms, 4 k-points) to 38 s (60 atoms, 4 k-points) on 4 vCPUs (AMD EPYC), summing to 28 min.", "r²SCAN DFPT permittivity and Born charges with their ground state (12 atoms, 45 k-points): 33 s on 16 vCPUs (AMD EPYC).", "phono3py and FourPhonon, phonon Boltzmann transport with three-phonon scattering and randomly sampled four-phonon processes, after a fit of force constants to given forces (12 atoms, 810 three-phonon q-points): 4.0 min on 16 vCPUs (AMD EPYC).", "Together these used 7.5 vCPU-hours."]}}